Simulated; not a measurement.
{"formula": "ZrRhCu2", "space_group": "I4/mmm", "property": "electron–phonon coupling and superconductivity", "method": {"name": "Harmonic phonons and their coupling to the electrons by linear response in r²SCAN, without spin–orbit coupling, and then the isotropic Eliashberg equations, with an assumed μ* of 0.13, the conventional value (arXiv:cond-mat/9604124), which we take at the phonons' root mean square energy", "program": "dft", "known_error": "In our tests on 39 superconductors it gave 0.3 to 5.5 times the measured transition temperature, and typically 1.3 times, on 20 its λ was typically 1.5 times the value inferred from experiment, and a few metals that hardly superconduct, or don't, got transitions of up to 12 K."}, "notes": ["The mesh of phonons stands for a supercell 13 Å wide. The electrons' smearing of 0.4 eV, with which the phonons were calculated, can hide a weak charge-density wave. For the sums over the Fermi surface, the phonons and their coupling were interpolated onto a much denser mesh.", "A transition temperature of zero means that none was found down to 0.1 K."], "values": {"electron_phonon_coupling_lambda": 0.25, "lambda_by_the_element_that_moves": {"Zr": 0.07, "Rh": 0.06, "Cu": 0.11}, "three_lowest_branches_share_of_lambda_percent": 57, "most_strongly_coupled_share_of_the_zone_that_gives_half_of_lambda_percent": 33, "superconducting_temperature_K": 0.0, "superconducting_temperature_at_other_mu_star_K": {"0.10": 0, "0.16": 0}, "superconducting_temperature_anisotropic_K": 0.0, "sommerfeld_coefficient_with_phonon_enhancement_mJ_per_K2_per_mol_of_formula_units": 4.0, "states_of_both_spins_at_fermi_level_per_eV_per_atom": 0.34, "plasma_energy_eV": 4.7, "root_mean_square_fermi_speed_1e6_m_per_s": 0.61, "coupling_weighted_logarithmic_mean_phonon_energy_meV": 13, "coupling_weighted_root_mean_square_phonon_energy_meV": 17, "lambda_times_mean_square_phonon_energy_meV2": 71, "phonon_energy_below_which_half_of_lambda_lies_meV": 14, "highest_phonon_energy_meV": 30}, "structure": {"cell": {"a": 3.745, "c": 8.239}, "sites": [["Zr", "2a", 0, 0, 0], ["Rh", "2b", 0, 0, 0.5], ["Cu", "4d", 0, 0.5, 0.25]], "relaxed_in": "r²SCAN", "starting_structure": "a calculated one from the Alexandria database"}, "ground_state": {"method": "r²SCAN", "program": "dft", "energy_above_hull_meV_per_atom": 2, "magnetic_order": "none"}, "notes_on_the_results": {"notes": ["With an eighth of the points on the mesh for the Fermi surface, λ comes out within 1%. The full mesh's density of states is within 3% of the converged one. There were 2 runs, in which the phonons' mesh, the k-points and the Fermi surface's mesh stood for supercells of the following widths. At 11, 34 and 82 Å, the softest phonons depended much on their interpolation, and λ was 0.25. The run at 13, 27 and 107 Å gave this result. At q = (0.5, 0, 0.5) in the reciprocal axes of the cell that is given, where a distortion would double the primitive cell, the phonons are merely interpolated, so an instability there could be missed."]}, "run_times": {"this_property": ["r²SCAN single point (4 atoms, 147 k-points): 5 s on 4 vCPUs (Intel Xeon).", "r²SCAN relaxation (4 atoms, 600 k-points, 4 steps): 10 s on 4 vCPUs (Intel Xeon).", "r²SCAN relaxation (4 atoms, 3,888 k-points, 4 steps): 7 s on 16 vCPUs (Intel Xeon).", "r²SCAN DFPT electron–phonon coupling with its ground state, Boltzmann resistivity and Eliashberg equations, 2 runs (4 atoms): 24 min (9×9×9 k-mesh, 3×3×3 q-mesh, 22×22×22 fine k- and q-mesh) and 97 min (256 k-points, 32-point q-mesh, 16,384-point fine k- and q-mesh) on 16 vCPUs (Intel Xeon).", "Together these used 32 vCPU-hours."]}}